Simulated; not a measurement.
{"formula": "CrO2", "space_group": "P4_2/mnm", "property": "the gap and the moments in HISS, a hybrid with two range separations", "method": {"name": "a middle-range hybrid, starting from the crystal as relaxed in r²SCAN+U (U = 1 eV on Cr)", "program": "dft", "run_in": "HISS", "in_general": "HISS has exact exchange only at middle range (Lucero et al., 2012). Spin–orbit coupling and zero-point motion are left out. Allowing for those, in our tests it usually beat HSE06 in main-group semiconductors above 1.5 eV (tetrahedral ones mostly within 0.3), copper and silver halides, and wide-gap ionic crystals, though there it stays too narrow. Narrower gaps were too wide, and transition-metal oxides' by up to 3 eV. The DFT code gives the levels and the moments, and our own scripts find the band edges among them.", "caveats": ["The authors of HISS fitted its three parameters partly to the band gaps of a small set of solids, and this crystal may have been among them."]}, "notes": ["The DFT code calculated the crystal as relaxed in r²SCAN+U, with no atom moved and in its magnetic order, in HISS, which has exact exchange only at middle range, on PBE: at most 36%, where two electrons are 0.8 Å apart, and none where they meet or are far apart."], "values": {"band_gap_by_HISS_in_eV": 0.78, "excess_of_the_least_direct_gap_over_the_band_gap_by_HISS_in_eV": 0.14}, "structure": {"cell": {"a": 4.41, "c": 2.925}, "sites": [["Cr", "2a", 0, 0, 0], ["O", "4f", 0.3025, 0.3025, 0]], "relaxed_in": "r²SCAN+U (U = 1 eV on Cr)", "starting_structure": "a measured one from the Crystallography Open Database"}, "notes_on_the_results": {"notes": ["Band gap (HISS): 0.78 eV, indirect, from Z to Γ. Both edges belong to the majority spin. The least direct gap within one spin is 0.92 eV, at Γ.", "Band gap (r²SCAN+U): none, so it is a metal. Its electrons could fill whole bands, but these overlap the next by at least 0.84 eV. The density of states at the Fermi level, averaged over about 0.1 eV, is 0.14 per eV per atom. Its spin polarisation is 100%, in favour of the majority spin. It is a half-metal: the minority spin has a gap of 2.99 eV, with the Fermi level 0.93 eV above the gap's lower edge.", "Moments in HISS: Cr 1.79 (1.91 before), O 0.08 (0.16 before) μB, with a net moment of 2.00 μB per formula unit."]}, "run_times": {"this_calculation": ["HISS single point with band energies, 3 runs (6 atoms, 250 k-points, spin-polarised): from 38 s (bands at 3 k-points) to 93 s (bands at 8 k-points) on 16 vCPUs (AMD EPYC), summing to 3.4 min.", "PBEsol+U single point, 6 runs (6 atoms, 54 k-points, spin-polarised): 1 to 3 s each on 4 vCPUs (AMD EPYC), summing to 13 s.", "PBEsol+U search for the lowest filling of the orbitals (6 atoms, 54 k-points, spin-polarised, light settings): 8 s on 4 vCPUs (AMD EPYC).", "Together these used 56 vCPU-minutes."]}}